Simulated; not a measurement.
{"formula": "W2Co3P", "space_group": "P6_3/mmc", "property": "plasma frequency and Fermi velocity", "method": {"name": "r²SCAN", "program": "The DFT code and BoltzTraP2 26.3.1", "known_error": "In our tests on 28 metals, its plasma frequencies missed the measured ones by 13% in the median and were mostly too high, most of all in the magnets Fe and FeSn, at 1.7 and 2.6 times the measured."}, "notes": ["BoltzTraP2 interpolated the bands from 5320 irreducible k-points. The sums over the Fermi surface are at 300 K, without spin–orbit coupling. The plasma frequency is Drude's, unscreened. All electrons are taken to have one mean free path λ, which isn't calculated. Correlations that make electrons heavier are left out.", "The remaining notes are on the crystal's structure and ground state.", "r²SCAN puts the magnetic metals Cr, Fe and Co too low in energy beside many of their compounds, so one that has been made can seem unstable, most of all where that element is among its competing phases."], "structure": {"cell": {"a": 4.708, "c": 7.249}, "sites": [["W", "4f", "1/3", "2/3", 0.0654], ["Co", "6h", 0.8317, 0.6634, 0.25], ["P", "2a", 0, 0, 0]], "relaxed_in": "r²SCAN", "starting_structure": "a calculated one from the Materials Project"}, "values": {"plasma_frequency_eV": 3.14, "rms_fermi_velocity_1e5_m_per_s": 2.32, "resistivity_times_mean_free_path_1e-16_ohm_m2": 12.7, "lowest_plasma_frequency_eV": 2.96, "highest_plasma_frequency_eV": 3.48, "resistivity_times_mean_free_path_along_best_axis_1e-16_ohm_m2": 10.6, "resistivity_times_mean_free_path_along_worst_axis_1e-16_ohm_m2": 14.2}, "ground_state": {"method": "r²SCAN", "program": "dft", "energy_above_hull_meV_per_atom": 68, "magnetic_order": "none"}, "notes_on_the_results": {"notes": ["The plasma frequency is 2.96 eV in the ab plane and 3.48 along c, with a root mean square of 3.14. On their own k-mesh, these sums have 0.81 states per eV and atom at the Fermi level.", "The resistivity times λ is 14.2 × 10⁻¹⁶ Ω m² in the ab plane and 10.6 along c, with a harmonic mean of 12.7."]}, "run_times": {"this_property": ["r²SCAN single point with band energies (12 atoms, 486 k-points, bands at 56 k-points): 17 s on 4 vCPUs (AMD EPYC).", "r²SCAN single point with band energies, 15 runs (12 atoms, 486 k-points): from 8 s (bands at 120 k-points) to 26 s (bands at 1,064 k-points) on 16 vCPUs, summing to 5.0 min.", "BoltzTraP2, band interpolation and Boltzmann transport, 5 runs (12 atoms): from 5 s (9 bands, 120 irreducible k-points) to 52 s (10 bands, 1,911 irreducible k-points) on 4 vCPUs (AMD EPYC), summing to 82 s.", "BoltzTraP2, band interpolation and Boltzmann transport (12 atoms, 10 bands, 5,320 irreducible k-points): 2.9 min on 32 vCPUs (Intel Xeon).", "Together these used 3.0 vCPU-hours."]}}